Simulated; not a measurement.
{"formula": "Ca8AgSn2", "space_group": "C2/m", "property": "Mössbauer parameters", "of": {"nucleus": "119Sn"}, "method": {"name": "r²SCAN", "program": "dft", "known_error": "In our tests its isomer shifts missed 27 measured ones by 0.12 mm/s on average, and its splittings were typically a quarter off, and too large for tin(II)."}, "notes": ["The parameters are for atoms at rest. Velocities are for the γ ray of 23.87 keV. The splitting has the sign of eQVzz, for the excited level's tabulated quadrupole moment Q of −132 mb (Stone, IAEA, INDC(NDS)-0833, 2021).", "The isomer shift is against CaSnO₃ or SnO₂, from the density at the nucleus by a straight line that is fitted to the measured shifts of 27 sites. How well it ranks similar crystals hasn't been tested.", "Spin–orbit coupling is left out, which can move the gradients at and beside Sn. In our tests it moved some heavy elements' by next to nothing, and Bi's in Bi₂Se₃ by over half.", "Where the asymmetry is near 1, the signs and Vzz's axis say little."], "structure": {"cell": {"a": 19.207, "b": 5.295, "c": 7.413, "beta": 108.22}, "sites": [["Ca", "4i", 0.0959, 0, 0.4365], ["Ca", "4i", 0.1568, 0, 0.9493], ["Ca", "4i", 0.2955, 0, 0.707], ["Ca", "4i", 0.4738, 0, 0.2102], ["Ag", "2a", 0, 0, 0], ["Sn", "4i", 0.3141, 0, 0.2936]], "relaxed_in": "r²SCAN", "starting_structure": "a calculated one from the Alexandria database"}, "values": {"sites": {"Sn": {"isomer_shift_mm_per_s": 1.84, "quadrupole_splitting_mm_per_s": 0.45, "Vzz_1e21_V_per_m2": 4.72, "asymmetry": 0.99}}}, "ground_state": {"method": "r²SCAN", "program": "dft", "energy_above_hull_meV_per_atom": 51, "magnetic_order": "none"}, "notes_on_the_results": {"notes": ["At Sn the asymmetry is so near 1 that the quadrupole splitting and Vzz have no sign.", "By Löwdin's projections, Sn's valence shell holds 1.47 s and 3.70 p electrons, of which the p orbital along the axis of Vzz holds 1.21 electrons, and the two across it 1.25 each on average. These counts move charge from anions to cations, so they compare only between sites with like neighbours, and to about 0.03 electron. In our tests an imbalance of under 0.2 electron followed the gradient poorly. In a few test crystals an s electron was worth about +3.6 mm/s of shift, and a p electron −0.4."]}, "run_times": {"this_property": ["r²SCAN single point with electric field gradients, 2 runs (11 atoms): 11 s (240 k-points) and 24 s (576 k-points) on 16 vCPUs (AMD EPYC).", "r²SCAN single point (11 atoms, 240 k-points): 20 s on 16 vCPUs (AMD EPYC).", "Together these used 15 vCPU-minutes."]}}